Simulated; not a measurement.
{"series": "A radical breaks one of a surface atom's bonds (the etchant: H; the surface: β-Si₃N₄(0001) with 6.0 NH₂ and 6.0 NH per nm²; the site: 1; the bond: to *N (a back bond); the atom's end groups: F₂; the atom's bonds to the solid: 2; the earlier steps: 1 × HF)", "what_changes": "the atom that the radical attacks", "about": "These values are gathered from the members' own records, and the series may have further members that aren't given here. A pair of members is compared in the methods that have both. The methods disagree on it if two put it in opposite orders, each by more than any stated margin, and it's otherwise too close to tell if one is within that margin. Signs are counted likewise. A percentage is null where the mean size is within the margin. Agreement between methods doesn't show that they're right.", "quantities": [{"quantity": "the barrier from the lowest earlier minimum on the surface to the saddle, in eV", "methods_and_checks": ["Plane-wave PAW DFT on slabs in the DFT code, with no zero-point terms. A learned potential proposed the structures, r²SCAN+rVV10 converged them, and any other method is a single point on those. For five abstractions of H from silanes and germane by H or Br atoms in the gas, whose measured activation energies are 0.03 to 0.22 eV, r²SCAN+rVV10 and HSE06-D3(BJ) gave no barrier, and CCSD(T) on r²SCAN+rVV10's paths was 67% too low, so all missed our mark. The highest step of one atom's removal didn't predict the measured activation energies of eight whole etches of Si and SiO₂, and missed our mark. Three of those, all by halogens or their atoms, had a stage for which no path to a stable product was found, and the other five were off by 0.8 eV on average (about 80%). RPBE has no dispersion term, so can put a state that dispersion binds, as it does a large adsorbed molecule, far too high. The methods' agreement is therefore also counted without it."], "members": [{"member": "its neighbour", "note": "Its own record lists a doubt.", "r²SCAN+rVV10": 0.57, "HSE06-D3(BJ)": 0.61, "rev-vdW-DF2": 0.49, "RPBE": 0.57}, {"member": "the reacting one", "note": "Its own record lists a doubt.", "r²SCAN+rVV10": 0.44, "HSE06-D3(BJ)": 0.59, "rev-vdW-DF2": 0.27, "RPBE": 0.16}], "agreement": {"margin": 0.03, "all methods but RPBE": {"on_each_member's_sign": {"agree": 2, "disagree": 0}, "on_each_pair's_order": {"agree": 0, "disagree": 0, "too_close_to_tell": 1}}, "all methods": {"on_each_member's_sign": {"agree": 2, "disagree": 0}, "on_each_pair's_order": {"agree": 0, "disagree": 0, "too_close_to_tell": 1}}, "HSE06-D3(BJ) against r²SCAN+rVV10": {"on_each_member's_sign": {"agree": 2, "disagree": 0}, "on_each_pair's_order": {"agree": 0, "disagree": 0, "too_close_to_tell": 1}, "mean_difference": 0.095, "mean_absolute_difference_as_percent_of_the_mean_size": 18.8, "mean_absolute_difference_in_changes_between_members_as_percent_of_their_mean_size": 84.6}, "rev-vdW-DF2 against r²SCAN+rVV10": {"on_each_member's_sign": {"agree": 2, "disagree": 0}, "on_each_pair's_order": {"agree": 1, "disagree": 0}, "mean_difference": -0.125, "mean_absolute_difference_as_percent_of_the_mean_size": 24.8, "mean_absolute_difference_in_changes_between_members_as_percent_of_their_mean_size": 69.2}, "RPBE against r²SCAN+rVV10": {"on_each_member's_sign": {"agree": 2, "disagree": 0}, "on_each_pair's_order": {"agree": 1, "disagree": 0}, "mean_difference": -0.14, "mean_absolute_difference_as_percent_of_the_mean_size": 27.7, "mean_absolute_difference_in_changes_between_members_as_percent_of_their_mean_size": 215.4}}}, {"quantity": "the largest rise on the whole way from the reactants to the products, any desorption included, in eV", "methods_and_checks": ["Plane-wave PAW DFT on slabs in the DFT code, with no zero-point terms. A learned potential proposed the structures, r²SCAN+rVV10 converged them, and any other method is a single point on those. For five abstractions of H from silanes and germane by H or Br atoms in the gas, whose measured activation energies are 0.03 to 0.22 eV, r²SCAN+rVV10 and HSE06-D3(BJ) gave no barrier, and CCSD(T) on r²SCAN+rVV10's paths was 67% too low, so all missed our mark. The highest step of one atom's removal didn't predict the measured activation energies of eight whole etches of Si and SiO₂, and missed our mark. Three of those, all by halogens or their atoms, had a stage for which no path to a stable product was found, and the other five were off by 0.8 eV on average (about 80%). RPBE has no dispersion term, so can put a state that dispersion binds, as it does a large adsorbed molecule, far too high. The methods' agreement is therefore also counted without it."], "members": [{"member": "its neighbour", "note": "Its own record lists a doubt.", "r²SCAN+rVV10": 0.57, "HSE06-D3(BJ)": 0.61, "rev-vdW-DF2": 0.49, "RPBE": 0.67}, {"member": "the reacting one", "note": "Its own record lists a doubt.", "r²SCAN+rVV10": 0.44, "HSE06-D3(BJ)": 0.59, "rev-vdW-DF2": 0.27, "RPBE": 0.26}], "agreement": {"margin": 0.03, "all methods but RPBE": {"on_each_member's_sign": {"agree": 2, "disagree": 0}, "on_each_pair's_order": {"agree": 0, "disagree": 0, "too_close_to_tell": 1}}, "all methods": {"on_each_member's_sign": {"agree": 2, "disagree": 0}, "on_each_pair's_order": {"agree": 0, "disagree": 0, "too_close_to_tell": 1}}, "HSE06-D3(BJ) against r²SCAN+rVV10": {"on_each_member's_sign": {"agree": 2, "disagree": 0}, "on_each_pair's_order": {"agree": 0, "disagree": 0, "too_close_to_tell": 1}, "mean_difference": 0.095, "mean_absolute_difference_as_percent_of_the_mean_size": 18.8, "mean_absolute_difference_in_changes_between_members_as_percent_of_their_mean_size": 84.6}, "rev-vdW-DF2 against r²SCAN+rVV10": {"on_each_member's_sign": {"agree": 2, "disagree": 0}, "on_each_pair's_order": {"agree": 1, "disagree": 0}, "mean_difference": -0.125, "mean_absolute_difference_as_percent_of_the_mean_size": 24.8, "mean_absolute_difference_in_changes_between_members_as_percent_of_their_mean_size": 69.2}, "RPBE against r²SCAN+rVV10": {"on_each_member's_sign": {"agree": 2, "disagree": 0}, "on_each_pair's_order": {"agree": 1, "disagree": 0}, "mean_difference": -0.04, "mean_absolute_difference_as_percent_of_the_mean_size": 27.7, "mean_absolute_difference_in_changes_between_members_as_percent_of_their_mean_size": 215.4}}}, {"quantity": "the saddle's energy from the gas, in eV", "methods_and_checks": ["Plane-wave PAW DFT on slabs in the DFT code, with no zero-point terms. A learned potential proposed the structures, r²SCAN+rVV10 converged them, and any other method is a single point on those. For five abstractions of H from silanes and germane by H or Br atoms in the gas, whose measured activation energies are 0.03 to 0.22 eV, r²SCAN+rVV10 and HSE06-D3(BJ) gave no barrier, and CCSD(T) on r²SCAN+rVV10's paths was 67% too low, so all missed our mark. The highest step of one atom's removal didn't predict the measured activation energies of eight whole etches of Si and SiO₂, and missed our mark. Three of those, all by halogens or their atoms, had a stage for which no path to a stable product was found, and the other five were off by 0.8 eV on average (about 80%). RPBE has no dispersion term, so can put a state that dispersion binds, as it does a large adsorbed molecule, far too high. The methods' agreement is therefore also counted without it."], "members": [{"member": "its neighbour", "note": "Its own record lists a doubt.", "r²SCAN+rVV10": 0.41, "HSE06-D3(BJ)": 0.6, "rev-vdW-DF2": 0.25, "RPBE": 0.67}, {"member": "the reacting one", "note": "Its own record lists a doubt.", "r²SCAN+rVV10": 0.28, "HSE06-D3(BJ)": 0.58, "rev-vdW-DF2": 0.03, "RPBE": 0.26}], "agreement": {"margin": 0.03, "all methods but RPBE": {"on_each_member's_sign": {"agree": 1, "disagree": 0, "too_close_to_tell": 1}, "on_each_pair's_order": {"agree": 0, "disagree": 0, "too_close_to_tell": 1}}, "all methods": {"on_each_member's_sign": {"agree": 1, "disagree": 0, "too_close_to_tell": 1}, "on_each_pair's_order": {"agree": 0, "disagree": 0, "too_close_to_tell": 1}}, "HSE06-D3(BJ) against r²SCAN+rVV10": {"on_each_member's_sign": {"agree": 2, "disagree": 0}, "on_each_pair's_order": {"agree": 0, "disagree": 0, "too_close_to_tell": 1}, "mean_difference": 0.245, "mean_absolute_difference_as_percent_of_the_mean_size": 71.0, "mean_absolute_difference_in_changes_between_members_as_percent_of_their_mean_size": 84.6}, "rev-vdW-DF2 against r²SCAN+rVV10": {"on_each_member's_sign": {"agree": 1, "disagree": 0, "too_close_to_tell": 1}, "on_each_pair's_order": {"agree": 1, "disagree": 0}, "mean_difference": -0.205, "mean_absolute_difference_as_percent_of_the_mean_size": 59.4, "mean_absolute_difference_in_changes_between_members_as_percent_of_their_mean_size": 69.2}, "RPBE against r²SCAN+rVV10": {"on_each_member's_sign": {"agree": 2, "disagree": 0}, "on_each_pair's_order": {"agree": 1, "disagree": 0}, "mean_difference": 0.12, "mean_absolute_difference_as_percent_of_the_mean_size": 40.6, "mean_absolute_difference_in_changes_between_members_as_percent_of_their_mean_size": 215.4}}}, {"quantity": "the adsorption energy, in eV", "methods_and_checks": ["Plane-wave PAW DFT on slabs in the DFT code, with no zero-point terms. A learned potential proposed the structures, r²SCAN+rVV10 converged them, and any other method is a single point on those. For five abstractions of H from silanes and germane by H or Br atoms in the gas, whose measured activation energies are 0.03 to 0.22 eV, r²SCAN+rVV10 and HSE06-D3(BJ) gave no barrier, and CCSD(T) on r²SCAN+rVV10's paths was 67% too low, so all missed our mark. The highest step of one atom's removal didn't predict the measured activation energies of eight whole etches of Si and SiO₂, and missed our mark. Three of those, all by halogens or their atoms, had a stage for which no path to a stable product was found, and the other five were off by 0.8 eV on average (about 80%). RPBE has no dispersion term, so can put a state that dispersion binds, as it does a large adsorbed molecule, far too high. The methods' agreement is therefore also counted without it."], "members": [{"member": "its neighbour", "note": "Its own record lists a doubt.", "r²SCAN+rVV10": -0.16, "HSE06-D3(BJ)": -0.01, "rev-vdW-DF2": -0.24, "RPBE": 0.1}, {"member": "the reacting one", "note": "Its own record lists a doubt.", "r²SCAN+rVV10": -0.16, "HSE06-D3(BJ)": -0.01, "rev-vdW-DF2": -0.24, "RPBE": 0.1}], "agreement": {"margin": 0.03, "all methods but RPBE": {"on_each_member's_sign": {"agree": 0, "disagree": 0, "too_close_to_tell": 2}, "on_each_pair's_order": {"agree": 0, "disagree": 0, "too_close_to_tell": 1}}, "all methods": {"on_each_member's_sign": {"agree": 0, "disagree": 2}, "on_each_pair's_order": {"agree": 0, "disagree": 0, "too_close_to_tell": 1}}, "HSE06-D3(BJ) against r²SCAN+rVV10": {"on_each_member's_sign": {"agree": 0, "disagree": 0, "too_close_to_tell": 2}, "on_each_pair's_order": {"agree": 0, "disagree": 0, "too_close_to_tell": 1}, "mean_difference": 0.15, "mean_absolute_difference_as_percent_of_the_mean_size": 93.8, "mean_absolute_difference_in_changes_between_members_as_percent_of_their_mean_size": null}, "rev-vdW-DF2 against r²SCAN+rVV10": {"on_each_member's_sign": {"agree": 2, "disagree": 0}, "on_each_pair's_order": {"agree": 0, "disagree": 0, "too_close_to_tell": 1}, "mean_difference": -0.08, "mean_absolute_difference_as_percent_of_the_mean_size": 50.0, "mean_absolute_difference_in_changes_between_members_as_percent_of_their_mean_size": null}, "RPBE against r²SCAN+rVV10": {"on_each_member's_sign": {"agree": 0, "disagree": 2}, "on_each_pair's_order": {"agree": 0, "disagree": 0, "too_close_to_tell": 1}, "mean_difference": 0.26, "mean_absolute_difference_as_percent_of_the_mean_size": 162.5, "mean_absolute_difference_in_changes_between_members_as_percent_of_their_mean_size": null}}}, {"quantity": "the reaction energy, in eV", "methods_and_checks": ["Plane-wave PAW DFT on slabs in the DFT code, with no zero-point terms. A learned potential proposed the structures, r²SCAN+rVV10 converged them, and any other method is a single point on those. For five abstractions of H from silanes and germane by H or Br atoms in the gas, whose measured activation energies are 0.03 to 0.22 eV, r²SCAN+rVV10 and HSE06-D3(BJ) gave no barrier, and CCSD(T) on r²SCAN+rVV10's paths was 67% too low, so all missed our mark. The highest step of one atom's removal didn't predict the measured activation energies of eight whole etches of Si and SiO₂, and missed our mark. Three of those, all by halogens or their atoms, had a stage for which no path to a stable product was found, and the other five were off by 0.8 eV on average (about 80%). RPBE has no dispersion term, so can put a state that dispersion binds, as it does a large adsorbed molecule, far too high. The methods' agreement is therefore also counted without it."], "members": [{"member": "its neighbour", "note": "Its own record lists a doubt. It's to the lowest product found, which is at another bond or site than the path. The path's own is -0.08 eV in r²SCAN+rVV10.", "r²SCAN+rVV10": -0.46, "HSE06-D3(BJ)": -0.33, "rev-vdW-DF2": -0.6, "RPBE": -0.69}, {"member": "the reacting one", "note": "Its own record lists a doubt. It's to the lowest product found. The path's own is +0.25 eV in r²SCAN+rVV10. The lowest product also has Si85–N99 parted, which its energy includes. ", "r²SCAN+rVV10": 0.04, "HSE06-D3(BJ)": 0.3, "rev-vdW-DF2": -0.15, "RPBE": -0.39}], "agreement": {"margin": 0.03, "all methods but RPBE": {"on_each_member's_sign": {"agree": 1, "disagree": 1}, "on_each_pair's_order": {"agree": 1, "disagree": 0}}, "all methods": {"on_each_member's_sign": {"agree": 1, "disagree": 1}, "on_each_pair's_order": {"agree": 1, "disagree": 0}}, "HSE06-D3(BJ) against r²SCAN+rVV10": {"on_each_member's_sign": {"agree": 2, "disagree": 0}, "on_each_pair's_order": {"agree": 1, "disagree": 0}, "mean_difference": 0.195, "mean_absolute_difference_as_percent_of_the_mean_size": 78.0, "mean_absolute_difference_in_changes_between_members_as_percent_of_their_mean_size": 26.0}, "rev-vdW-DF2 against r²SCAN+rVV10": {"on_each_member's_sign": {"agree": 1, "disagree": 1}, "on_each_pair's_order": {"agree": 1, "disagree": 0}, "mean_difference": -0.165, "mean_absolute_difference_as_percent_of_the_mean_size": 66.0, "mean_absolute_difference_in_changes_between_members_as_percent_of_their_mean_size": 10.0}, "RPBE against r²SCAN+rVV10": {"on_each_member's_sign": {"agree": 1, "disagree": 1}, "on_each_pair's_order": {"agree": 1, "disagree": 0}, "mean_difference": -0.33, "mean_absolute_difference_as_percent_of_the_mean_size": 132.0, "mean_absolute_difference_in_changes_between_members_as_percent_of_their_mean_size": 40.0}}}]}